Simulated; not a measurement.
{"formula": "La2Y2Au3", "space_group": "I2_13", "property": "orbital make-up of the electronic states", "method": {"name": "r²SCAN, with Löwdin's projections of the states", "program": "our DFT code", "known_error": "In our tests on 61 crystals, our DFT code and VASP agreed within 0.05 eV on a centre and 1 point on a share nine times in ten, but another choice of orbitals often changes a share by 10 to 60% of itself, and typically moves a centre by 0.1 eV, or by 0.3 for an early metal's d and 0.7 for a metal's p."}, "notes": ["Our DFT code projects the states on free atoms' orbitals, made orthogonal by Löwdin's method, and our own script averages over energy, so counts and shares are approximate.", "A shell's centre is the mean energy of the middle 80% of its filled states, over all its element's atoms, and its marks are the means around their 10% and 90% points. Its count includes its share of the bonds, so a formally empty shell has one too.", "Energies are from the Fermi level, and states are counted down to −12 eV, or −17 for La 5d and Y 4d. A shell may have gaps between its marks, so its centre is a mean and needn't be a level. Weight in a distant band can pull a mark far out, and the centre too.", "Densities of states are of both spins, and are converged to about 5%, except beside narrow peaks and in dips. Those at the Fermi level are averaged over about 0.1 eV, so beside a steep edge they take in its tail.", "The rest of the states lies in shells that aren't named, such as most elements' outer s, or in no orbital, as between the atoms. Most metals' empty p shells aren't projected on, so their neighbours' counts and shares take in part of that weight.", "The d shells of La and Y are wide enough to take in part of the neighbours' states, so their weight in the filled states and at the Fermi level can be too high.", "The f shell of La is empty in the free atom, so its count is mixed in from other states, and its weight in the filled states and at the Fermi level depends much on the projection.", "These states are calculated without spin–orbit coupling, which would split Au 5d."], "values": {"filled_shells": {"La 5d": {"electrons_per_atom": 2.4, "centre_eV": -2.07, "lower_mark_eV": -5.4, "upper_mark_eV": -0.2}, "La 4f": {"electrons_per_atom": 0.2, "centre_eV": -1.96, "lower_mark_eV": -5.2, "upper_mark_eV": -0.1}, "Y 4d": {"electrons_per_atom": 1.9, "centre_eV": -2.04, "lower_mark_eV": -5.3, "upper_mark_eV": -0.1}, "Au 5d": {"electrons_per_atom": 9.5, "centre_eV": -5.14, "lower_mark_eV": -5.5, "upper_mark_eV": -4.7}}, "states_at_the_fermi_level_per_eV_per_atom": 0.99, "mean_states_per_eV_per_atom_in_ranges_from_the_fermi_level": {"−1.5 to 0 eV": 0.66, "−0.3 to 0 eV": 1.06, "0 to 0.3 eV": 1.29, "0 to 1.5 eV": 1.23}, "shares_at_the_fermi_level_percent": {"La 5d": 37, "Y 4d": 36, "La 4f": 4, "Au 5d": 3, "the rest": 19}, "states_at_the_fermi_level_per_eV_per_atom_of_its_element": {"La 5d": 1.28, "La 4f": 0.16, "Y 4d": 1.25, "Au 5d": 0.081}}, "structure": {"cell": {"a": 9.116}, "sites": [["La", "8a", 0.0714, 0.0714, 0.0714], ["Y", "8a", 0.3176, 0.3176, 0.3176], ["Au", "12b", 0.3929, 0, 0.25]], "relaxed_in": "r²SCAN", "starting_structure": "a calculated one from the Alexandria database"}, "ground_state": {"method": "r²SCAN", "program": "our DFT code", "energy_above_hull_meV_per_atom": 87, "magnetic_order": "none"}, "notes_on_the_results": {"notes": ["Within 1.5 eV of the Fermi level the density of states, per eV and atom and averaged over about 0.1 eV, is highest (1.92) at the upper end of that range. Within 1.5 eV of the Fermi level it is lowest (0.34) at −1.40 eV."]}, "run_times": {"this_property": ["Our DFT code, r²SCAN single point with density of states (14 atoms, 6×6×6 k-mesh, 10×10×10 k-mesh for the density of states): 51 s on 16 vCPUs (Intel Xeon)."]}}